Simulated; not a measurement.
{"formula": "Sc2Pd4Au3", "space_group": "C2/m", "property": "orbital make-up of the electronic states", "method": {"name": "r²SCAN, with Löwdin's projections of the states", "program": "our DFT code", "known_error": "In our tests on 61 crystals, our DFT code and VASP agreed within 0.05 eV on a centre and 1 point on a share nine times in ten, but another choice of orbitals often changes a share by 10 to 60% of itself, and typically moves a centre by 0.1 eV, or by 0.3 for an early metal's d and 0.7 for a metal's p."}, "notes": ["Our DFT code projects the states on free atoms' orbitals, made orthogonal by Löwdin's method, and our own script averages over energy, so counts and shares are approximate.", "A shell's centre is the mean energy of the middle 80% of its filled states, over all its element's atoms, and its marks are the means around their 10% and 90% points. Its count includes its share of the bonds, so a formally empty shell has one too.", "Energies are from the Fermi level, and states are counted down to −12 eV, or −17 for Sc 3d. A shell may have gaps between its marks, so its centre is a mean and needn't be a level. Weight in a distant band can pull a mark far out, and the centre too.", "Densities of states are of both spins, and are converged to about 5%, except beside narrow peaks and in dips. Those at the Fermi level are averaged over about 0.1 eV, so beside a steep edge they take in its tail.", "The d shell of Sc is wide enough to take in part of the neighbours' states, so its weight in the filled states and at the Fermi level can be too high.", "These states are calculated without spin–orbit coupling, which would split Au 5d."], "caution": "Some of these results are doubtful; see the notes after them.", "values": {"filled_shells": {"Sc 3d": {"electrons_per_atom": 1.7, "centre_eV": -2.82, "lower_mark_eV": -5.8, "upper_mark_eV": -0.4}, "Pd 4d": {"electrons_per_atom": 9.4, "centre_eV": -2.81, "lower_mark_eV": -5.0, "upper_mark_eV": -1.4}, "Au 5d": {"electrons_per_atom": 9.7, "centre_eV": -4.77, "lower_mark_eV": -5.9, "upper_mark_eV": -2.4}}, "states_at_the_fermi_level_per_eV_per_atom": 0.46, "mean_states_per_eV_per_atom_in_ranges_from_the_fermi_level": {"−1.5 to 0 eV": 0.57, "−0.3 to 0 eV": 0.4, "0 to 0.3 eV": 0.48, "0 to 1.5 eV": 0.43}, "shares_at_the_fermi_level_percent": {"Sc 3d": 33, "Pd 4d": 20, "Au 5d": 6, "the rest": 41}, "states_at_the_fermi_level_per_eV_per_atom_of_its_element": {"Sc 3d": 0.68, "Pd 4d": 0.21, "Au 5d": 0.081}}, "structure": {"cell": {"a": 8.964, "b": 4.089, "c": 8.528, "beta": 107.06}, "sites": [["Sc", "4i", 0.3306, 0, 0.7795], ["Pd", "4i", -0.0001, 0, 0.6719], ["Pd", "4i", 0.3335, 0, 0.1069], ["Au", "2a", 0, 0, 0], ["Au", "4i", 0.3364, 0, 0.4438]], "relaxed_in": "r²SCAN", "starting_structure": "a calculated one from the Alexandria database"}, "ground_state": {"method": "r²SCAN", "program": "our DFT code", "energy_above_hull_meV_per_atom": 44, "magnetic_order": "none"}, "notes_on_the_results": {"notes": ["Within 1.5 eV of the Fermi level the density of states, per eV and atom and averaged over about 0.1 eV, is highest (1.26) at the lower end of that range. Within 1.5 eV of the Fermi level it is lowest (0.29) at +1.05 eV.", "The rest of the states lies in shells that aren't named, such as most elements' outer s, or in no orbital, as between the atoms. At the Fermi level it is so large that the named shells are a poor description. Most metals' empty p shells aren't projected on, so their neighbours' counts and shares take in part of that weight."]}, "run_times": {"this_property": ["Our DFT code, r²SCAN single point with density of states (9 atoms, 500 k-points, 2,592-point k-mesh for the density of states): 49 s on 16 vCPUs (AMD EPYC)."]}}